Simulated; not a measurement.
{"film": "amorphous In–Ga oxide (In:Ga = 1:1)", "defect": "one added H", "method": "Plane-wave PAW DFT in VASP 6.6.1, with the potentials In_d, Ga_d_GW, Zn, O and H, at 450 eV, in a periodic amorphous cell of about 72 metal atoms, made self-consistent at the one k-point (¼, ¼, ¼). Each run begins with a rough one in PBEsol, which in a charged cell gives a BRMIX warning, as it starts from neutral atoms. Every run is a single point at a structure that r²SCAN relaxed in our DFT code, in a cell that a learned potential had quenched. A defect's structure is a minimum from a search about one site. It needn't be the lowest there, nor its charge the stable one. The cell has one defect for about 100 O, and a uniform background cancels any charge. Its O are matched to the perfect film's by the least movement, which also names any vacant site, and a distance from the defect is from the nearest of that site and its H. r²SCAN and LAK are meta-GGAs, and HSE06 is a screened hybrid. A shift is a core electron's binding energy, as XPS sees it, less its element's mean in the perfect cell. An initial-state shift has no hole, and is that of the depth of r²SCAN's 1s level, for the metals too. A shift with the hole comes from the cost in total energy of taking an electron from one atom's O 1s, In 3d, Ga 2p or Zn 2p shell and out of the cell, while the valence electrons relax, without spin, and the atoms and the other core electrons are held. That cost less the 1s level's depth is set against its mean over eight O, or two atoms of that metal, drawn at random from the perfect cell, and the difference is added to the initial-state shift. A defect's cell is aligned with the perfect one on the levels of the half of the atoms that lie furthest from the defect. The atoms described are any hydroxyl's O, the nearest metal to any H on metal and, where electrons are trapped, the nearby metal or pair of metals whose spheres gain most s electrons in r²SCAN. Beside an H, those must also match the metals that hold the electrons in our DFT code. If that leaves no O or no metal, the most changed one is added, which is that within 4 Å whose 1s level the defect moves most, up or down. In, Ga and Zn count as bonded to O within 2.65, 2.35 and 2.5 Å, and to H within 2.45, 2.2 and 2.25, and H to O within 1.3.", "film's_making": "The film is modelled by 8 cubic, periodic and stoichiometric cells of 180 atoms, with no surface and no hydrogen of their own. A learned potential cooled each from a melt, at 10 K/ps from 1,900 to 700 K, at no pressure. r²SCAN relaxed the cells to zero pressure, though a cube keeps a shear stress of about 1 GPa, and aged them: it put a vacancy (neutral, and +2) or a proton at each O, or a hydride beside each metal atom, relaxed, undid that and relaxed again, and kept any form that was over 0.04 eV lower with no O–O or metal–metal bond. A wider search can still find lower ones. A sputtered or ALD film isn't made so, and its structure may differ.", "known_errors": "An initial-state shift can have the wrong sign beside a defect: in our first 450 or so defects, r²SCAN's hole added 0.4 to 1.0 eV at a hydroxyl, and took 0.3 to 1.0 eV from a metal with trapped electrons, 0.2 ± 0.1 from a hydride's metal and 0.1 ± 0.2 from an O beside a vacancy. Beside a charged defect that was alone, with no free carriers, the shifts would be roughly 0.2 eV higher for each positive charge and lower for each negative one, which can be 100% of them, and that isn't added. The few drawn atoms leave the zero of the shifts with a hole unsure by about 0.04 eV, or 8% of a shift of 0.5 eV. In five defects' cells, a cutoff of 600 eV or four k-points moved r²SCAN's shifts by at most 0.01 eV, or 2% of their mean size. Between gases, such shifts were within about 5% of those of PySCF with all electrons, though each metal had only two or three gases. No larger cell was tried, and no second code has repeated a film.", "lab_check": "Against hydroxyls' measured O 1s shifts in eight crystalline hydroxides and oxyhydroxides, r²SCAN's were 14% (0.16 eV) off on average, mostly too small, which passes our bar of 25%. LAK's and HSE06's were 12% off. In amorphous InGaZnO₄, ZnGa₂O₄ and ZnAl₂O₄, seven separations of O 1s from a metal's line, less the same in that metal's own oxide, were 92% (0.23 eV) off in r²SCAN, which misses that bar, though the sources themselves scatter by 0.1 to 0.3 eV. The shifts of metal–metal bonds in GaSe and InSe had the right sign and were 33% too small, but are too few for a test. No shift at a vacancy or a hydride was checked.", "series": "XPS shifts: added H atoms in amorphous In–Ga oxide (In:Ga = 1:1)", "cell": {"name": "cell 1, site 78", "atoms_with_no_defect": "In36 Ga36 O108", "side_Å": 13.14, "film's_density_g/cm³": 6.02}, "charge": "−1", "hydrogen_is": "a hydroxyl", "atoms_within_4_Å_of_the_defect_or_described_below,_by_their_numbers_in_this_cell,_xyz_in_Å": "H 180: 0.00 0.00 0.00; O 78: 0.76 0.16 -0.60; O 130: -1.75 -0.59 0.35; Ga 57: 2.49 0.06 0.53; In 32: 0.57 -1.74 -1.80; O 81: 1.56 -0.77 1.91; Ga 37: -2.41 -0.26 -1.38; O 79: 0.26 -2.88 -0.13; O 95: -1.04 -0.63 -2.68; O 178: 1.27 2.44 1.45; O 176: -0.67 1.05 2.90; In 9: -2.14 -0.29 2.32; In 6: -0.02 1.27 -3.07; O 85: 2.94 -1.52 -0.41; Ga 43: -0.42 2.70 1.95; O 87: -2.18 1.59 -2.04; In 19: -1.71 -2.90 0.58; O 93: 3.10 1.53 -0.43; In 5: 1.95 -2.70 1.08; O 154: -1.13 -2.15 2.61; Ga 36: 1.01 0.03 3.53; O 155: -1.96 2.99 1.01; O 121: 0.02 3.71 -1.05; In 35: 1.89 3.35 -0.31; O 103: -2.90 -2.32 -1.28; In 0: 2.90 1.31 -2.81", "about_this_form": ["Its H is bonded as at charge +1, and metals nearby trap the two further electrons. Except in Ga-rich films with no In, such forms nearly always lie over their site's form at +1 in HSE06, even with the Fermi level at the conduction edge."], "atoms": [{"line": "O 1s of atom 78", "is": "a hydroxyl's O", "neighbours_(and_how_many_O_each_metal_has)": "Ga at 2.06 Å (5 O), In at 2.25 Å (5 O); H at 0.980 Å", "from_the_defect_Å": 0.98, "in_the_perfect_film": "In at 2.06 Å (6 O), In at 2.06 Å (5 O), In at 2.19 Å (5 O)", "moved_from_there_Å": 1.79, "initial-state_shift_in_r²SCAN_eV": -0.09, "of_which_the_change_from_the_perfect_film_eV": -0.04, "shift_with_the_hole_eV": {"r²SCAN": 0.38, "LAK": 0.51, "HSE06": 0.33}}, {"line": "In 3d of atom 0", "is": "a metal with a share of the trapped electrons", "neighbours": "O at 2.12, 2.34, 2.34, 2.40 and 2.43 Å; nearest metal In at 2.93 Å", "from_the_defect_Å": 4.24, "in_the_perfect_film": "O at 2.06, 2.09, 2.19, 2.25, 2.29 and 2.36 Å; nearest metal Ga at 3.12 Å", "moved_from_there_Å": 0.3, "s_electrons_gained_in_r²SCAN": 0.14, "initial-state_shift_in_r²SCAN_eV": 0.27, "of_which_the_change_from_the_perfect_film_eV": 0.16, "shift_with_the_hole_eV": {"r²SCAN": -0.35, "LAK": -0.32, "HSE06": -0.38}}, {"line": "In 3d of atom 6", "is": "a metal with a share of the trapped electrons", "neighbours": "O at 2.11, 2.20, 2.27 and 2.41 Å; nearest metal In at 2.93 Å", "from_the_defect_Å": 3.32, "in_the_perfect_film": "O at 2.03, 2.06, 2.15, 2.17 and 2.21 Å; nearest metal Ga at 3.17 Å", "moved_from_there_Å": 0.44, "s_electrons_gained_in_r²SCAN": 0.09, "initial-state_shift_in_r²SCAN_eV": 0.31, "of_which_the_change_from_the_perfect_film_eV": 0.4, "shift_with_the_hole_eV": {"r²SCAN": -0.3, "LAK": -0.3, "HSE06": -0.33}}], "other_atoms_within_4_Å": {"columns": "the atom (and its neighbours), its distance from the defect in Å, its initial-state shift in r²SCAN, and the change in that from the perfect film, in eV", "rows": ["O 130 (In2Ga) 1.88 -0.22 0.25", "Ga 57 (5 O, was 4 O) 2.54 -0.18 -0.21", "In 32 (5 O) 2.57 -0.34 0.02", "O 81 (InGa2) 2.58 -0.30 -0.28", "Ga 37 (5 O) 2.79 -0.19 0.12", "O 79 (In3) 2.89 -0.67 -0.05", "O 95 (In3Ga) 2.94 0.04 0.10", "O 178 (InGa2) 3.11 0.45 0.03", "O 176 (In2Ga2) 3.16 0.97 0.00", "In 9 (5 O) 3.17 0.38 0.15", "O 85 (InGa2) 3.33 -0.27 -0.28", "Ga 43 (4 O) 3.35 0.47 0.04", "O 87 (In3Ga) 3.39 -0.08 -0.18", "In 19 (6 O) 3.42 -0.28 0.15", "O 93 (In2Ga2) 3.48 0.46 -0.30", "In 5 (5 O) 3.50 -0.26 -0.04", "O 154 (In2Ga) 3.57 -0.44 0.01", "Ga 36 (5 O) 3.68 0.32 -0.08", "O 155 (InGa2) 3.72 0.78 0.00", "O 121 (In3) 3.85 -0.24 -0.09", "In 35 (5 O) 3.86 -0.06 -0.13", "O 103 (InGa3) 3.93 -0.19 0.07"]}, "initial-state_shifts_in_r²SCAN_of_the_cell's_107_O_other_than_a_hydroxyl's": {"mean_change_from_the_perfect_film_of_the_13_within_4_Å_eV": -0.06, "greatest_eV": {"here": 0.97, "at_the_same_sites_in_the_perfect_film": 0.97}, "number_over_+0.8_eV": {"here": 2, "at_the_same_sites_in_the_perfect_film": 2}}, "rough_addition_to_the_shifts_beside_the_defect_if_it_were_alone,_with_no_background_or_free_carriers,_as_a_point_charge_in_the_film's_calculated_static_permittivity_eV": -0.2, "mean_seconds_for_one_hole_on_16_vCPUs,_with_the_last_two_starting_from_r²SCAN's_orbitals": {"the start in PBEsol": 200, "r²SCAN": 304, "LAK": 372, "HSE06": 2128}, "run_times": ["r²SCAN ground state, with core levels and field gradients, in VASP, 2 runs (180 to 181 atoms): 505 to 832 s each on 16 vCPUs (AMD EPYC).", "single points with a core hole in r²SCAN, then LAK, then HSE06, in VASP, 3 runs (181 atoms): 2,544 to 3,653 s each on 16 vCPUs (AMD EPYC, Intel Xeon).", "LAK ground state, with core levels and field gradients, in VASP (181 atoms): 881 s on 16 vCPUs (Intel Xeon).", "HSE06 ground state, with core levels and field gradients, in VASP (181 atoms): 2,342 s on 16 vCPUs (AMD EPYC)."]}